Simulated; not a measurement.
{"formula": "BiSbCl6", "space_group": "P1", "property": "spin–orbit splittings at the band edges", "method": {"name": "r²SCAN with spin–orbit coupling", "program": "dft", "known_error": "In our tests on 11 semiconductors with no atom heavier than tellurium, r²SCAN's split-off energies were typically 5% under the measured ones (in Carrier and Wei, arXiv:cond-mat/0403409), while its gaps are usually too narrow, and its spin splittings have had only one test against measurement (Sakano et al., arXiv:1205.3005)."}, "notes": ["The bands, and so the gap, were made self-consistent with spin–orbit coupling, with no atom moved.", "Coordinates of k are in the reciprocal axes of the conventional cell.", "The remaining notes are on the crystal's structure and ground state.", "Without spin–orbit coupling, the gap in r²SCAN+rVV10 of a compound of Pb, Bi or Po can be far wider than the real one, as it is in PbTe and Bi₂Te₃.", "With spin–orbit coupling a gap in r²SCAN+rVV10 is usually too narrow, so it needn't be nearer the real one than the gap without."], "caution": "The crystal's structure or ground state is in some doubt; see the notes after the results.", "structure": {"cell": {"a": 5.525, "b": 5.758, "c": 8.477, "alpha": 108.88, "beta": 96.62, "gamma": 106.8}, "sites": [["Bi", "1a", 0, 0, 0], ["Sb", "1a", 0.9864, 1.0505, 0.506], ["Cl", "1a", 0.1258, 0.3788, 0.8963], ["Cl", "1a", 0.193, 0.3447, 0.3041], ["Cl", "1a", 0.5461, 1.0242, 0.9839], ["Cl", "1a", 0.411, 0.0333, 0.5504], ["Cl", "1a", 0.8416, 0.6981, 0.623], ["Cl", "1a", 0.8132, 0.7033, 0.2236]], "relaxed_in": "r²SCAN+rVV10", "starting_structure": "a calculated one from the Open Quantum Materials Database"}, "values": {"r²SCAN_gap_without_the_coupling_eV": 2.94, "r²SCAN_gap_with_the_coupling_eV": 2.18, "valence_top_at": "near k = (0.48, −0.48, 0.5)", "conduction_bottom_at": "near k = (0.46, −0.28, 0.21)", "valence_spin_splitting_meV": 6, "valence_spin_splitting_coefficient_α_eV_Å": 0.14, "conduction_spin_splitting_meV": 460}, "ground_state": {"method": "r²SCAN+rVV10", "program": "dft", "energy_above_hull_meV_per_atom": 47, "magnetic_order": "none"}, "notes_on_the_results": {"notes": ["Without the coupling, neither edge is a threefold level that lies clear of the other bands, so no split-off energy is given.", "Spins at the valence edge: the band's two branches lie 6.5 meV apart. The edge lies 0.029 Å⁻¹ from the zone-boundary point k = (0.5, −0.5, 0.5), where time reversal makes them meet, and under 1 meV higher than the band there. Near that point they part by 2αk, with a linear coefficient α of 0.14 eV Å roughly along [1 0 0] and next to nothing across it. The spins keep mostly to one axis, roughly along [1 1 3]. Their component along it makes up 94% of their squared length, with each direction of k weighted by its splitting squared. Rashba's pattern makes up 45% of the spins' squared length, with the same weights.", "Spins at the conduction edge: the band's two branches lie 463 meV apart, with their spins roughly along [1 1 2]. The edge is a valley away from the k-points at which time reversal makes them meet, so it has no linear coefficient. Of such points the band comes nearest to the edge at the zone-boundary point k = (0.5, −0.5, 0), 147 meV higher, near which its branches part by 2αk, with α of 2.14 eV Å roughly along [2 −1 0] and 0.27 across it.", "The remaining notes are on the crystal's structure and ground state.", "The crystal's relaxation moved far from the starting structure."]}, "run_times": {"this_property": ["r²SCAN single point (8 atoms, 48 k-points): 16 s on 4 vCPUs (Intel Xeon).", "r²SCAN single point (8 atoms, 168 k-points): 13 s on 16 vCPUs (Intel Xeon).", "r²SCAN single point with band energies (8 atoms, 48 k-points, bands at 154 k-points): 15 s on 16 vCPUs (Intel Xeon).", "r²SCAN single point with band energies, 3 runs (8 atoms, 48 k-points): from 13 s (bands at 15 k-points) to 25 s (bands at 66 k-points) on 4 vCPUs (Intel Xeon), summing to 58 s.", "r²SCAN+SOC single point with band energies (8 atoms, 48 k-points, with a search for the band edges over many further k-points): 25 s on 16 vCPUs (Intel Xeon).", "Together these used 19 vCPU-minutes."]}}